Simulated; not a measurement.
{"formula": "Gd3Tl5", "space_group": "Cmcm", "property": "relaxed structure and formation energy", "method": {"name": "r²SCAN", "program": "our DFT code", "known_error": "On alloys and other crystals with few anions or none in our tests, it missed measured formation enthalpies by 0.05 eV per atom and volumes by 1.5% on average. Its competing phases and elements may have used any of our builds. Put on one zero, their energies agreed within 0.13 meV per atom in nine of ten, but about one magnetic run in fifty ended in another state."}, "notes": ["The values with spin–orbit coupling rest on a further run, with no atom moved and the spins started along c. All the others leave it out. In our tests on six compounds, our DFT code and VASP differed by 0.01 eV per atom on average in the coupling's effect on the formation energy.", "The hull is built from a list of measured and predicted phases of these elements, in the same method. Most of those were relaxed by a learned potential and then loosely by DFT, which in a few left the potential's cell as it was.", "Without spin–orbit coupling, which lowers free atoms of Tl, Pb, Bi and Po, the cohesive energy is too high.", "The states at the Fermi level are averaged over about 0.1 eV.", "A label such as Gd1 counts that element's sites, in the structure's order.", "The formation energy is relative to ferromagnetic hcp Gd and hcp Tl.", "Our list of phases has no other structure of this formula, so none was compared.", "r²SCAN can choose the wrong magnetic order in a metal."], "values": {"formation_energy_eV_per_atom": -0.4, "energy_above_hull_meV_per_atom": 0, "cohesive_energy_eV_per_atom": 3.21, "band_gap_eV": 0.0, "states_at_fermi_level_per_eV_per_atom": 0.53, "unenhanced_sommerfeld_coefficient_mJ_per_K2_per_mol_of_atoms": 1.25, "density_g_per_cm3": 11.4, "volume_Å3_per_atom": 27.2, "magnetic_order": "antiferromagnetic", "kind_of_order_is_decided_in_this_method": true, "net_moment_μB_per_formula_unit": 0.0, "formation_energy_with_spin_orbit_eV_per_atom": -0.457, "band_gap_with_spin_orbit_eV": 0.0, "states_at_fermi_level_with_spin_orbit_per_eV_per_atom": 0.54, "dimensions_of_bonding": 3, "is_polar": false, "nearest_neighbours_Å": {"Tl–Tl": 3.11, "Gd–Tl": 3.12}, "neighbours": {"Gd1": "9 Tl at 3.12 to 3.49 Å", "Gd2": "10 Tl at 3.23 to 3.53 Å", "Tl1": "5 Gd (1 at 3.16 and 4 at 3.35 Å) and 6 Tl (2 at 3.22, 2 at 3.29 and 2 at 3.35 Å)", "Tl2": "4 Tl (2 at 3.11, 1 at 3.29 and 1 at 3.34 Å) and 6 Gd at 3.12 to 3.41 Å", "Tl3": "4 Tl (2 at 3.11, 1 at 3.22 and 1 at 3.35 Å) and 6 Gd at 3.18 to 3.53 Å"}, "lowest_mixture_of_other_formulas": [{"formula": "GdTl", "space_group": "P4/mmm", "share_of_atoms": 0.5, "formation_energy_eV_per_atom": -0.479, "structure_is_from": "the Materials Project"}, {"formula": "GdTl3", "space_group": "Pm-3m", "share_of_atoms": 0.5, "formation_energy_eV_per_atom": -0.3, "structure_is_from": "the Materials Project"}], "energy_above_that_mixture_meV_per_atom": -10}, "structure": {"cell": {"a": 10.13, "b": 8.196, "c": 10.483}, "sites": [["Gd", "4c", 0, 0.1181, 0.25], ["Gd", "8e", 0.2937, 0, 0], ["Tl", "4c", 0, 0.5031, 0.25], ["Tl", "8f", 0, 0.1967, 0.5412], ["Tl", "8g", 0.2184, 0.7885, 0.25]], "relaxed_in": "r²SCAN", "before_relaxation": {"source": "a calculated one from the Open Quantum Materials Database", "space_group": "Cmcm", "cell": {"a": 10.095, "b": 8.138, "c": 10.494}, "sites": [["Gd", "4c", 0, 0.113, 0.25], ["Gd", "8e", 0.2946, 0, 0], ["Tl", "4c", 0, 0.5032, 0.25], ["Tl", "8f", 0, 0.1969, 0.5381], ["Tl", "8g", 0.2218, 0.7901, 0.25]]}}, "notes_on_the_results": {"notes": ["DFT reaches this structure both by itself and after a learned potential has taken the relaxation's first steps. No distortion of lower symmetry was looked for, except any that an order of spins or orbitals brings, so the crystal may be unstable against one.", "The relaxed crystal is itself among the listed phases, one built by analogy with a form of Tb₃Tl₅."]}, "run_times": {"relaxation_and_ground_state": ["Our DFT code, r²SCAN single point, 2 runs (16 atoms, 32 k-points, spin-polarised): 32 s each on 4 vCPUs (AMD EPYC).", "Our DFT code, r²SCAN single point, 25 runs (spin-polarised): from 12 s (16 atoms, 108 k-points, light settings) to 56 s (16 atoms, 216 k-points) on 16 vCPUs (AMD EPYC), summing to 11 min.", "Our DFT code, r²SCAN relaxation, 3 runs (16 atoms, spin-polarised): from 24 s (48 k-points, 4 steps) to 87 s (216 k-points, 4 steps) on 16 vCPUs (AMD EPYC), summing to 2.6 min.", "Our DFT code, r²SCAN single point with band energies (32 atoms, 108 k-points, bands at 84 k-points, spin-polarised): 2.6 min on 16 vCPUs (AMD EPYC).", "Our DFT code, r²SCAN single point with density of states (32 atoms, 36 k-points, 288-point k-mesh for the density of states, spin-polarised): 79 s on 16 vCPUs (AMD EPYC).", "Our DFT code, r²SCAN+SOC single point with density of states (32 atoms, 36 k-points, 288-point k-mesh for the density of states): 6.5 min on 16 vCPUs (AMD EPYC).", "Together these used 6.5 vCPU-hours."]}}